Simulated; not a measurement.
{"formula": "NdVO4", "space_group": "I4_1/amd", "property": "the optical frequencies, with the atoms that move in each", "method": {"name": "lattice dynamics at Γ, starting from the crystal as relaxed in revPBE", "program": "our DFT code", "run_in": "revPBE", "as_run": ["Our DFT code calculated the vibrations at Γ by perturbation theory in revPBE, for the relaxed crystal."], "in_general": "The harmonic frequencies at the zone centre of the primitive cell are calculated in the ground state's own method and magnetic order, for a metal or an insulator. They leave out the longitudinal shift, anharmonicity and the rest of the zone, so they can't show that a crystal is stable. Against 15 or more crystals' measurements, r²SCAN's and HSE06's highest frequency was typically 2 or 3% off, more if soft. Our DFT code gives the force constants, or VASP the forces on displaced atoms, from which our own scripts take them. The scripts impose the crystal's symmetry and the acoustic sum rule, and find the modes.", "caveats": ["Our PAW files hold the 4f electrons of Nd in the core, as those of a trivalent ion, so its 4f moments and levels are left out unless a method treats that shell by name."]}, "notes": ["Our DFT code calculated the vibrations at Γ by perturbation theory in revPBE, for the relaxed crystal."], "values": {"lowest_optical_vibration_at_Γ_in_cm⁻¹": 102, "highest_vibration_at_Γ_without_the_longitudinal_shift_in_cm⁻¹": 847}, "structure": {"origin_choice": 2, "cell": {"a": 7.49, "c": 6.493}, "sites": [["Nd", "4a", 0, 0.75, 0.125], ["V", "4b", 0, 0.25, 0.375], ["O", "16h", 0, 0.0717, 0.206]], "relaxed_in": "revPBE", "starting_structure": "a measured one from the Crystallography Open Database"}, "notes_on_the_results": {"notes": ["Optical vibrations at Γ in cm⁻¹, each with the element that has the largest share of its kinetic energy: 102 (100% O), 110 (×2, 76% Nd), 119 (90% Nd), 147 (×2, 60% O), 150 (×2, 39% Nd), 163 (100% O), 202 (46% O), 214 (×2, 74% O), 229 (53% O), 242 (×2, 95% O), 261 (100% O), 299 (×2, 82% O), 330 (100% O), 366 (100% O), 368 (×2, 88% O), 424 (70% O), 433 (100% O), 453 (78% O), 741 (×2, 66% O), 765 (60% O), 772 (65% O), 781 (×2, 68% O), 835 (100% O), 847 (100% O). In a polar crystal these are the transverse frequencies.", "Each element's frequency in cm⁻¹, if one of its atoms moved in every primitive cell, all in step, with the other atoms held, as a root mean square over sites and directions: Nd 130, V 490 and O 464. The root mean square of all the frequencies at Γ, with the three acoustic ones as zero, is 432 cm⁻¹."]}, "run_times": {"this_calculation": ["Our DFT code, revPBE DFPT Γ-point phonons with their ground state (12 atoms, 5×5×5 k-mesh): 47 s on 16 vCPUs (Intel Xeon)."]}}